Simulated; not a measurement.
{"formula": "DyPt8P2", "space_group": "C2/m", "property": "relaxed structure and formation energy", "method": {"name": "r²SCAN", "program": "our DFT code", "known_error": "On compounds of trivalent lanthanides with 4f in the core in our tests, it missed measured volumes by 1.5% and five formation enthalpies by 0.1 eV per atom on average. Its competing phases and elements may have used any of our builds. Put on one zero, their energies agreed within 0.13 meV per atom in nine of ten, but about one magnetic run in fifty ended in another state."}, "notes": ["A learned potential took the relaxation's first steps, and DFT finished it. No distortion of lower symmetry was looked for, except any that an order of spins or orbitals brings, so the crystal may be unstable against one.", "The values with spin–orbit coupling rest on a further run, with no atom moved. All the others leave it out. In our tests on six compounds, our DFT code and VASP differed by 0.01 eV per atom on average in the coupling's effect on the formation energy. The coupling's change in the states at the Fermi level is from a coarse mesh of k-points, which in our tests left it up to 0.06 per eV per atom off.", "The hull is built from a list of measured and predicted phases of these elements, in the same method. Most of those were relaxed by a learned potential and then loosely by DFT, which in a few left the potential's cell as it was.", "The states at the Fermi level are averaged over about 0.1 eV.", "A label such as Pt1 counts that element's sites, in the structure's order.", "Our list of phases has no other structure of this formula, so none was compared.", "Dy is calculated as trivalent, with its 4f electrons held in the core, so their moment and levels are left out. Its PAW file is pslibrary's, regenerated with an added f projector that was set by agreement with VASP.", "Holding 4f in the core leaves false steps in formation energy from one lanthanide to the next. The energy above the hull mostly cancels these steps. A frozen 4f shell overstates the lanthanides' contraction.", "Its values with spin–orbit coupling are our DFT code's without it, plus the changes that VASP finds in r²SCAN, since our DFT code can't add it with our PAW files that hold 4f electrons in the core."], "structure": {"cell": {"a": 11.897, "b": 4.015, "c": 9.368, "beta": 127.23}, "sites": [["Dy", "2a", 0, 0, 0], ["Pt", "4i", 0.0238, 0, 0.3695], ["Pt", "4i", 0.2807, 0, 0.9164], ["Pt", "4i", 0.3226, 0, 0.6542], ["Pt", "4i", 0.3329, 0, 0.3464], ["P", "4i", 0.4422, 0, 0.2102]], "relaxed_in": "r²SCAN", "before_relaxation": {"source": "a calculated one from the Materials Project", "space_group": "C2/m", "cell": {"a": 11.915, "b": 4.013, "c": 9.38, "beta": 127.26}, "sites": [["Dy", "2a", 0, 0, 0], ["Pt", "4i", 0.0234, 0, 0.3691], ["Pt", "4i", 0.2807, 0, 0.9162], ["Pt", "4i", 0.3228, 0, 0.6548], ["Pt", "4i", 0.3336, 0, 0.3471], ["P", "4i", 0.4421, 0, 0.2098]]}}, "values": {"formation_energy_eV_per_atom": -0.718, "energy_above_hull_meV_per_atom": 0, "band_gap_eV": 0.0, "states_at_fermi_level_per_eV_per_atom": 0.4, "unenhanced_sommerfeld_coefficient_mJ_per_K2_per_mol_of_atoms": 0.94, "density_g_per_cm3": 16.64, "volume_Å3_per_atom": 16.2, "magnetic_order_without_4f_moments": "none", "formation_energy_with_spin_orbit_eV_per_atom": -0.679, "band_gap_with_spin_orbit_eV": 0.0, "states_at_fermi_level_with_spin_orbit_per_eV_per_atom": 0.4, "dimensions_of_bonding": 3, "is_polar": false, "nearest_neighbours_Å": {"Pt–P": 2.21, "Dy–Pt": 3.0}, "neighbours": {"Dy": "12 Pt (4 at 3.00, 6 at 3.27 and 2 at 3.30 Å) and 4 P at 3.16 Å", "Pt1": "2 P at 2.33 Å (119° apart), 9 Pt at 2.81 to 2.94 Å and 1 Dy at 3.30 Å", "Pt2": "3 P (1 at 2.21 and 2 at 2.94 Å), 6 Pt at 2.79 to 2.93 Å and 2 Dy at 3.00 Å", "Pt3": "1 P at 2.27 Å, 9 Pt at 2.73 to 3.05 Å and 2 Dy at 3.27 Å", "Pt4": "1 P at 2.31 Å, 10 Pt at 2.73 to 3.20 Å and 1 Dy at 3.27 Å", "P": "7 Pt (5 at 2.21 to 2.33 and 2 at 2.94 Å) and 2 Dy at 3.16 Å"}, "lowest_mixture_of_other_formulas": [{"formula": "DyPt5P", "space_group": "P4/mmm", "share_of_atoms": 0.636, "formation_energy_eV_per_atom": -0.898, "structure_is_from": "Alexandria"}, {"formula": "Pt5P2", "space_group": "C2/c", "share_of_atoms": 0.318, "formation_energy_eV_per_atom": -0.445, "structure_is_from": "the Materials Project"}, {"formula": "Pt", "share_of_atoms": 0.045}], "energy_above_that_mixture_meV_per_atom": -5}, "notes_on_the_results": {"notes": ["Through its 4 P, Dy shares edges with 2 Dy and 4 Pt, and corners with 20 Pt. Through its 2 P, Pt1 shares edges with 1 Dy and 1 Pt, and corners with 2 Dy and 10 Pt (Pt–P–Pt 75 to 140°). Through its 3 P, Pt2 shares edges with 1 Dy and 3 Pt, and corners with 4 Dy and 12 Pt (Pt–P–Pt 63 to 140°). Through their 1 P, Pt3 and Pt4 each share corners with 2 Dy and 6 Pt (Pt–P–Pt 63 to 137°).", "The formation energy is relative to hcp Dy (taken without spin, though weak 5d moments would lower that metal by about 20 meV per atom in r²SCAN with 4f frozen), fcc Pt and black P (measured enthalpies usually start from red P or else from white P, which lies higher).", "The relaxed crystal is itself among the listed phases, one from the Materials Project, and the Materials Project or the COD lists a sample in its space group.", "No lower state came from starting with parallel spins."]}, "run_times": {"relaxation_and_ground_state": ["Our DFT code, r²SCAN single point, 2 runs (11 atoms): 15 s (180 k-points, light settings) and 16 s (48 k-points, spin-polarised) on 4 vCPUs (AMD EPYC).", "Our DFT code, r²SCAN single point, 3 runs (11 atoms): from 12 s to 12 s (both of those: 180 k-points, spin-polarised, light settings) on 16 vCPUs (AMD EPYC), summing to 36 s.", "Our DFT code, r²SCAN relaxation (11 atoms, 225 k-points, 6 steps): 21 s on 16 vCPUs (AMD EPYC).", "Our DFT code, r²SCAN single point with band energies (11 atoms, 288 k-points, bands at 347 k-points): 31 s on 16 vCPUs (AMD EPYC)."]}}